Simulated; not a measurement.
{"formula": "HfPS", "space_group": "Immm", "property": "orbital make-up of the electronic states", "method": {"name": "r²SCAN, with Löwdin's projections of the states", "program": "our DFT code", "known_error": "In our tests on 61 crystals, our DFT code and VASP agreed within 0.05 eV on a centre and 1 point on a share nine times in ten, but another choice of orbitals often changes a share by 10 to 60% of itself, and typically moves a centre by 0.1 eV, or by 0.3 for an early metal's d and 0.7 for a metal's p."}, "notes": ["Our DFT code projects the states on free atoms' orbitals, made orthogonal by Löwdin's method, and our own script averages over energy, so counts and shares are approximate.", "A shell's centre is the mean energy of the middle 80% of its filled states, over all its element's atoms, and its marks are the means around their 10% and 90% points. Its count includes its share of the bonds, so a formally empty shell has one too.", "Energies are from the Fermi level, and states are counted down to −17 eV. A shell may have gaps between its marks, so its centre is a mean and needn't be a level. Weight in a distant band can pull a mark far out, and the centre too.", "Densities of states are of both spins, and are converged to about 5%, except beside narrow peaks and in dips. Those at the Fermi level are averaged over about 0.1 eV, so beside a steep edge they take in its tail.", "The rest of the states lies in shells that aren't named, such as most elements' outer s, or in no orbital, as between the atoms. Most metals' empty p shells aren't projected on, so their neighbours' counts and shares take in part of that weight.", "These states are calculated without spin–orbit coupling, which would split Hf 5d."], "values": {"filled_shells": {"Hf 5d": {"electrons_per_atom": 2.9, "centre_eV": null, "lower_mark_eV": null, "upper_mark_eV": -1.0}, "P 3p": {"electrons_per_atom": 3.6, "centre_eV": -3.2, "lower_mark_eV": null, "upper_mark_eV": -1.0}, "S 3p": {"electrons_per_atom": 4.6, "centre_eV": -3.54, "lower_mark_eV": -5.7, "upper_mark_eV": -1.5}}, "states_at_the_fermi_level_per_eV_per_atom": 0.15, "mean_states_per_eV_per_atom_in_ranges_from_the_fermi_level": {"−1.5 to 0 eV": 0.42, "−0.3 to 0 eV": 0.15, "0 to 0.3 eV": 0.13, "0 to 1.5 eV": 0.11}, "shares_at_the_fermi_level_percent": {"Hf 5d": 58, "P 3p": 27, "S 3p": 10, "the rest": 5}, "states_at_the_fermi_level_per_eV_per_atom_of_its_element": {"Hf 5d": 0.25, "P 3p": 0.12, "S 3p": 0.045}}, "structure": {"cell": {"a": 3.542, "b": 4.881, "c": 12.261}, "sites": [["Hf", "4i", 0, 0, 0.3665], ["P", "4g", 0, 0.2281, 0], ["S", "4j", 0.5, 0, 0.2134]], "relaxed_in": "r²SCAN", "starting_structure": "a calculated one from the Alexandria database"}, "ground_state": {"method": "r²SCAN", "program": "our DFT code", "energy_above_hull_meV_per_atom": 0, "magnetic_order": "none"}, "notes_on_the_results": {"notes": ["Part of Hf 5d lies far down, among the s bands, which pull its lower mark down to −10.7 eV, and can pull its centre too, which comes out at −3.68 eV, so neither is given as a value.", "Part of P 3p lies far down, among the s bands, which pull its lower mark down to −7.7 eV, so that isn't given as a value.", "Within 1.5 eV of the Fermi level the density of states, per eV and atom and averaged over about 0.1 eV, is highest (0.80) at −1.35 eV. Within 1.5 eV of the Fermi level it is lowest (0.085) at +0.85 eV."]}, "run_times": {"this_property": ["Our DFT code, r²SCAN single point with density of states (6 atoms, 10×10×10 k-mesh, 19×19×19 k-mesh for the density of states): 26 s on 16 vCPUs (AMD EPYC)."]}}